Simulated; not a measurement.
{"formula": "CrMnFeAl", "space_group": "R3m", "property": "altermagnetism and spin splitting", "method": {"name": "r²SCAN", "program": "dft", "known_error": "Its classing of a given order agreed with a second analysis for all 137 antiferromagnets in our tests, so it is as sure as the calculated order and structure."}, "notes": ["These values belong to the calculated collinear order, which may well not be the real one, and another order would have others.", "In the calculated order, spins are opposed in all of the Cr–Fe pairs at 2.32 Å and in all of the Cr–Mn pairs at 2.52 Å. The real crystal's pattern can be another.", "The remaining notes are on the crystal's structure and ground state.", "r²SCAN puts the magnetic metals Cr, Fe and Co too low in energy beside many of their compounds, so one that has been made can seem unstable, most of all where that element is among its competing phases.", "r²SCAN can give a metal moments that are too large, or that the real one lacks, and can choose the wrong order."], "caution": "The crystal's structure or ground state is in some doubt; see the notes after the results.", "values": {"is_altermagnet": false, "largest_spin_moment_within_a_sphere_μB": 3.13}, "structure": {"cell": {"a": 4.186, "c": 10.203}, "sites": [["Cr", "3a", 0, 0, 0], ["Mn", "3a", 0, 0, 0.2636], ["Fe", "3a", 0, 0, 0.7729], ["Al", "3a", 0, 0, 0.5136]], "relaxed_in": "r²SCAN", "starting_structure": "a calculated one from the Open Quantum Materials Database"}, "ground_state": {"method": "r²SCAN", "program": "dft", "energy_above_hull_meV_per_atom": 160, "magnetic_order": "antiferromagnetic"}, "notes_on_the_results": {"notes": ["It isn't an altermagnet, since a translation takes one spin's atoms to the other's, which makes the two spins' bands the same at every k-point. None of the orders that were searched is one.", "The remaining notes are on the crystal's structure and ground state.", "The crystal's relaxation began in space group F-43m with 4 atoms in the primitive cell, and didn't keep that symmetry.", "Against the structure on which the magnetic orders were first compared, the lowest one's relaxation strains the crystal by up to 1.5% and shifts atoms by up to 0.13 Å."]}}